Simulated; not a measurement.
{"formula": "Co2PdSe4", "space_group": "C2/m", "property": "electric field gradients and quadrupole couplings", "method": {"name": "r²SCAN", "program": "dft", "known_error": "In our tests on 74 crystals, 83 quadrupole couplings of various elements lay typically 10% from the measured ones, and within 25% four times in five, though small ones can be far off."}, "notes": ["The gradients are for atoms at rest. Vzz is the tensor's principal value of largest size. A coupling is the size of eQVzz/h, for the isotope's tabulated quadrupole moment Q (Stone, IAEA, INDC(NDS)-0833, 2021). A site's number counts its element's sites in the structure's order."], "caution": "Some of these results are doubtful; see the notes after them.", "values": {"sites": {"Co": {"Vzz_1e21_V_per_m2": 1.59, "asymmetry": 0.54, "Vzz_axis": "at 63° to its shortest bond (to Se)", "isotope": "59Co", "quadrupole_coupling_size_MHz": 16.2, "highest_NQR_line_MHz": 3.36}, "Pd": {"Vzz_1e21_V_per_m2": null}, "Se1": {"Vzz_1e21_V_per_m2": 9.71, "asymmetry": 0.11}, "Se2": {"Vzz_1e21_V_per_m2": -12.1, "asymmetry": 0.55}}}, "structure": {"cell": {"a": 12.763, "b": 3.562, "c": 6.139, "beta": 117.26}, "sites": [["Co", "4i", 0.2594, 0, 0.2766], ["Pd", "2a", 0, 0, 0], ["Se", "4i", 0.1347, 0, 0.469], ["Se", "4i", 0.3525, 0, 0.0116]], "relaxed_in": "r²SCAN", "starting_structure": "a calculated one from the Alexandria database"}, "ground_state": {"method": "r²SCAN", "program": "dft", "energy_above_hull_meV_per_atom": 52, "magnetic_order": "none"}, "notes_on_the_results": {"notes": ["In 10²¹ V/m², Vzz comes out as −2.51 (asymmetry 0.47) at Pd. That isn't given as a value, since it's what is left of large parts that cancel, on which our codes have disagreed.", "By Löwdin's projections, Co's d orbitals hold 7.86 electrons, and dxy + dx²−y² − (dxz + dyz)/2 − dz² is −0.01, with z along the axis of Vzz. These counts move charge from anions to cations, so they compare only between sites with like neighbours, and to about 0.03 electron. A positive imbalance makes Vzz more positive, but uneven p orbitals, which aren't counted, often outweigh it.", "At Se1 and Se2, a coarser mesh of k-points may change the gradient by up to a quarter, or by 0.04 × 10²¹ V/m² where it is small.", "The remaining notes are on the crystal's structure and ground state.", "Another structure of this formula, one from Alexandria in space group Fd-3m, lies 44 meV per atom below the crystal."]}, "run_times": {"this_property": ["r²SCAN single point with electric field gradients, 2 runs (7 atoms): 34 s (1,536 k-points) and 37 s (3,645 k-points) on 16 vCPUs (Intel Xeon).", "r²SCAN single point (7 atoms, 768 k-points): 10 s on 16 vCPUs (AMD EPYC).", "Together these used 22 vCPU-minutes."]}}